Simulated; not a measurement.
{"formula": "RbBa2OsO6", "space_group": "P2_1/c", "property": "orbital make-up of the electronic states", "method": {"name": "r²SCAN, with Löwdin's projections of the states", "program": "our DFT code", "known_error": "In our tests on 61 crystals, our DFT code and VASP agreed within 0.05 eV on a centre and 1 point on a share nine times in ten, but another choice of orbitals often changes a share by 10 to 60% of itself, and typically moves a centre by 0.1 eV, or by 0.3 for an early metal's d and 0.7 for a metal's p."}, "notes": ["Our DFT code projects the states on free atoms' orbitals, made orthogonal by Löwdin's method, and our own script averages over energy, so counts and shares are approximate.", "A shell's centre is the mean energy of the middle 80% of its filled states, over all its element's atoms, and its marks are the means around their 10% and 90% points. Its count includes its share of the bonds, so a formally empty shell has one too.", "What a shell has below the lowest energy that is counted, as in the 2s bands of N, O and F, is left out, so its count can be short.", "Energies are from the Fermi level, and states are counted down to −12 eV, or −17 for Rb 4p and Ba 5p. A shell may have gaps between its marks, so its centre is a mean and needn't be a level. Weight in a distant band can pull a mark far out, and the centre too.", "Densities of states are of both spins, and are converged to about 5%, except beside narrow peaks and in dips. Those at the Fermi level are averaged over about 0.1 eV, so beside a steep edge they take in its tail.", "The empty d shell of Rb isn't projected on, though those of Ca, Sr and Ba are. So the other atoms' figures take in part of that weight, and can read up to about a fifth higher than they would beside one of those three.", "The rest of the states lies in shells that aren't named, such as most elements' outer s, or in no orbital, as between the atoms. Most metals' empty p shells aren't projected on, so their neighbours' counts and shares take in part of that weight.", "The empty d shell of Ba is projected on for the shares, and not for the counts.", "The d shell of Ba is wide enough to take in part of the neighbours' states, so its weight at the Fermi level can be too high.", "These states are calculated without spin–orbit coupling, which would split Ba 5p, Os 5d and Rb 4p.", "The remaining notes are on the crystal's structure and ground state.", "Without a U, r²SCAN can turn an insulating oxide or halide with moments into a metal.", "The magnetic orders were compared without spin–orbit coupling, which is strong on Os, and can change which is lowest.", "r²SCAN can give a metal moments that are too large, or that the real one lacks, and can choose the wrong order."], "caution": "The crystal's structure or ground state is in some doubt; see the notes after the results.", "structure": {"cell": {"a": 5.988, "b": 6.521, "c": 10.59, "beta": 124.01}, "sites": [["Rb", "2a", 0, 0, 0], ["Ba", "4e", 0.2295, 0.0547, 0.7441], ["Os", "2d", 0.5, 0, 0.5], ["O", "4e", 0.2086, 0.1517, 0.466], ["O", "4e", 0.2786, 0.7393, 0.923], ["O", "4e", 0.4036, 0.0659, 0.3003]], "relaxed_in": "r²SCAN", "starting_structure": "a calculated one from the Alexandria database"}, "values": {"filled_shells": {"Rb 4p": {"electrons_per_atom": 5.9, "centre_eV": -10.8, "lower_mark_eV": -11.0, "upper_mark_eV": -10.4}, "Ba 5p": {"electrons_per_atom": 5.9, "centre_eV": -12.31, "lower_mark_eV": -12.5, "upper_mark_eV": -11.3}, "Os 5d": {"electrons_per_atom": 4.7, "centre_eV": -6.34, "lower_mark_eV": -6.8, "upper_mark_eV": -3.2}, "O 2p": {"electrons_per_atom": 5.0, "centre_eV": -3.39, "lower_mark_eV": -6.4, "upper_mark_eV": -1.9}}, "states_at_the_fermi_level_per_eV_per_atom": 0.22, "mean_states_per_eV_per_atom_in_ranges_from_the_fermi_level": {"−1.5 to 0 eV": 0.12, "−0.3 to 0 eV": 0.33, "0 to 0.3 eV": 0.46, "0 to 1.5 eV": 0.33}, "shares_at_the_fermi_level_percent": {"O 2p": 47, "Os 5d": 43, "Ba 5d": 5, "the rest": 5}, "states_at_the_fermi_level_per_eV_per_atom_of_its_element": {"Ba 5d": 0.056, "Os 5d": 0.94, "O 2p": 0.17}}, "ground_state": {"method": "r²SCAN", "program": "our DFT code", "energy_above_hull_meV_per_atom": 37, "magnetic_order": "ferromagnetic", "kind_of_order_is_decided_in_this_method": false}, "notes_on_the_results": {"notes": ["Within 1.5 eV of the Fermi level the density of states, per eV and atom and averaged over about 0.1 eV, is highest (0.75) at +0.30 eV. It stays above half of that from +0.12 to +0.68 eV. Unaveraged, it is under 0.002, as in a gap or a very light band, from about −1.27 to −0.32 eV.", "The remaining notes are on the crystal's structure and ground state.", "The magnetic order is undecided, since the lowest states are too close to rank with confidence."]}, "run_times": {"this_property": ["Our DFT code, r²SCAN single point with density of states, 2 runs (20 atoms, 144 k-points, 880-point k-mesh for the density of states, spin-polarised): 4.6 to 5.4 min each on 16 vCPUs (Intel Xeon).", "Of these, the runs added for the analysis of the shells (methods run: r²SCAN) used 86 vCPU-minutes.", "Of these, the runs added for the analysis of the Fermi level (methods run: r²SCAN) used 74 vCPU-minutes.", "A calculation may also rest on runs that weren't added for it."]}}